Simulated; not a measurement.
{"formula": "Zr3CuGa3", "space_group": "C2/m", "property": "relaxed structure and formation energy", "method": {"name": "r²SCAN", "program": "dft", "known_error": "On alloys and other crystals with few anions or none in our tests, it missed measured formation enthalpies by 0.05 eV per atom and volumes by 1.5% on average. Its competing phases and elements may have used any of our builds. Put on one zero, their energies agreed within 0.13 meV per atom in nine of ten, but about one magnetic run in fifty ended in another state."}, "notes": ["A learned potential took the relaxation's first steps, and DFT finished it. No distortion of lower symmetry was looked for, except any that an order of spins or orbitals brings, so the crystal may be unstable against one.", "The hull is built from a list of measured and predicted phases of these elements, in the same method. Most of those were relaxed by a learned potential and then loosely by DFT, which in a few left the potential's cell as it was.", "In our tests the cohesive energies of 22 transition metals missed by 0.4 eV per atom on average, and a compound carries its elements' errors in proportion.", "The states at the Fermi level are averaged over about 0.1 eV.", "A label such as Zr1 counts that element's sites, in the structure's order.", "The formation energy is relative to ω-Zr (lower in r²SCAN than its usual form), fcc Cu and α-Ga.", "Our list of phases has no other structure of this formula, so none was compared."], "caution": "Some of these results are doubtful; see the notes after them.", "values": {"formation_energy_eV_per_atom": -0.621, "energy_above_hull_meV_per_atom": 13, "cohesive_energy_eV_per_atom": 4.83, "band_gap_eV": 0.0, "states_at_fermi_level_per_eV_per_atom": 0.53, "unenhanced_sommerfeld_coefficient_mJ_per_K2_per_mol_of_atoms": 1.25, "density_g_per_cm3": 7.19, "volume_Å3_per_atom": 18.02, "magnetic_order": "ferromagnetic", "kind_of_order_is_decided_in_this_method": false, "net_moment_μB_per_formula_unit": 0.48, "dimensions_of_bonding": 3, "is_polar": false, "nearest_neighbours_Å": {"Cu–Ga": 2.37, "Ga–Ga": 2.51, "Zr–Ga": 2.78}, "neighbours": {"Zr1": "7 Ga at 2.78 to 3.24 Å, 4 Cu (2 at 2.90, 1 at 2.98 and 1 at 3.16 Å) and 5 Zr at 3.42 to 3.72 Å", "Zr2": "7 Ga at 2.79 to 3.02 Å and 8 Zr at 3.38 to 3.77 Å", "Zr3": "6 Ga at 2.80 to 2.97 Å, 2 Cu at 3.00 Å and 7 Zr at 3.38 to 3.77 Å", "Cu": "4 Ga (2 at 2.37, 1 at 2.46 and 1 at 2.57 Å) and 6 Zr at 2.90 to 3.16 Å", "Ga1": "3 Cu (2 at 2.37 and 1 at 2.57 Å), 1 Ga at 2.57 Å and 6 Zr at 2.87 to 3.24 Å", "Ga2": "2 Ga at 2.51 and 2.53 Å (98° apart) and 7 Zr at 2.79 to 3.02 Å", "Ga3": "1 Cu at 2.46 Å, 1 Ga at 2.53 Å and 7 Zr at 2.78 to 2.97 Å"}, "shortest_distances_of_other_pairs_Å": {"Cu–Cu": 3.41}, "lowest_mixture_of_other_formulas": [{"formula": "ZrGa", "space_group": "I4_1/amd", "share_of_atoms": 0.571, "formation_energy_eV_per_atom": -0.724, "structure_is_from": "the Materials Project"}, {"formula": "ZrCuGa", "space_group": "P-6m2", "share_of_atoms": 0.429, "formation_energy_eV_per_atom": -0.512, "structure_is_by_analogy": true}], "energy_above_that_mixture_meV_per_atom": 13}, "structure": {"cell": {"a": 10.107, "b": 4.01, "c": 13.218, "beta": 109.65}, "sites": [["Zr", "4i", 0.0258, 0, 0.3772], ["Zr", "4i", 0.1055, 0, 0.9215], ["Zr", "4i", 0.2407, 0, 0.2248], ["Cu", "4i", 0.2613, 0, 0.6068], ["Ga", "4i", 0.3659, 0, 0.4548], ["Ga", "4i", 0.3838, 0, 0.9255], ["Ga", "4i", 0.4731, 0, 0.7683]], "relaxed_in": "r²SCAN", "before_relaxation": {"source": "a calculated one from the Alexandria database", "space_group": "C2/m", "cell": {"a": 10.188, "b": 4.025, "c": 13.293, "beta": 109.51}, "sites": [["Zr", "4i", 0.0248, 0, 0.3768], ["Zr", "4i", 0.1063, 0, 0.9213], ["Zr", "4i", 0.2405, 0, 0.2245], ["Cu", "4i", 0.2627, 0, 0.6078], ["Ga", "4i", 0.3662, 0, 0.4547], ["Ga", "4i", 0.3833, 0, 0.9258], ["Ga", "4i", 0.475, 0, 0.769]]}}, "notes_on_the_results": {"notes": ["The relaxed crystal is itself among the listed phases, one from Alexandria.", "The magnetic order is undecided, since the lowest states are too close to rank with confidence. DFT often gives a metal weak moments that the real one lacks, so this one's may not be real."]}, "run_times": {"relaxation_and_ground_state": ["The learned potential PET-MAD, first guess at the structure, which DFT may not use (14 atoms): 10 s on 4 vCPUs (AMD EPYC).", "r²SCAN single point, 2 runs (14 atoms): 20 s (144 k-points, light settings) and 48 s (36 k-points, spin-polarised) on 4 vCPUs (AMD EPYC).", "r²SCAN single point, 11 runs: from 8 s (14 atoms, 144 k-points, spin-polarised, light settings) to 1.7 min (28 atoms, 72 k-points, spin-polarised, light settings) on 16 vCPUs (AMD EPYC), summing to 6.1 min.", "r²SCAN relaxation, 3 runs (14 atoms, 5 steps): from 14 s (144 k-points) to 1.7 min (441 k-points, spin-polarised) on 16 vCPUs (AMD EPYC), summing to 2.5 min.", "r²SCAN single point with band energies (14 atoms, 441 k-points, bands at 253 k-points, spin-polarised): 74 s on 16 vCPUs (AMD EPYC).", "Together these used 2.7 vCPU-hours."]}}